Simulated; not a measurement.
{"material": "R-3c InF₃(0001) on Cmc2₁ Si₂N₂O(010)", "family": "junctions of semiconductors and insulators", "design": {"substrate": "Si2N2O", "film": "InF3", "fit": 1}, "method": "One abrupt interface between two stoichiometric slabs in vacuum, at 0 K, with the film strained to the substrate. Indices are on the axes of each space group's standard setting. Each crystal was relaxed beforehand in r²SCAN+rVV10 in VASP. The learned potential PET-MAD ranked its faces and endings, and with D3 chose the arrangement, and but for magnetic metals and some other magnets set the film's thinning and inner displacements and each slab's far face, which DFT holds as they are. r²SCAN+rVV10 in our DFT code (PAW, 480 eV, dipole correction) relaxed up to 6 Å on each side of the interface, and the same atoms of each slab alone, for up to three pairs of endings. The values are those of the pair with the highest work of separation less the cost of its two cuts, which is the potential's less what the bare slabs gain in DFT. Band edges are those of the unstrained bulk crystals in HSE06, plus any spin–orbit shift from r²SCAN in VASP, lined up by the atoms' potentials in each slab's middle, and followed to the interface along any field there.", "check_against_measurements": {"summary": "The valence offsets were compared with published measurements on 103 pairs, whatever face was measured, and the conduction offsets on 40, many of them derived from measured gaps. They were 0.91 and 0.93 eV off (root mean square). Half of the valence offsets were within 0.38 eV, but 19 missed by over 1 eV, and the worst by 3.9 eV. Sorted afterwards, those with a face that is said to be made neutral by a partly filled plane, or with a warning of a field, did no better than predicting no change, and those with a gap of over 6 eV were about 1.2 eV off. The work and the dipole are unchecked. About a fifth of the library was added after this comparison: most of its magnets, ordered alloys and semimetals, every crystal of over 24 atoms, and those with Pr, Nd or a noble gas.", "properties": {"valence offset": {"bar": "missed, with a mean error in a change of 0.92 eV, against a bar of 0.35 and 1.76 for predicting no change", "least_change_taken_as_resolved": "0.95 eV"}, "conduction offset": {"bar": "missed, with a mean error in a change of 0.70 eV, against a bar of 0.35 and 1.42 for predicting no change", "least_change_taken_as_resolved": "0.95 eV"}}}, "known_limit": "Our DFT code often warns that a k-mesh, which is shifted off Γ, lacks the crystal's symmetry. For 107 bulk crystals with that warning, the HSE06 gaps were within 0.1 eV of VASP's. Its effect on the slabs is untested.", "warnings": ["Nothing tests how far the two crystals would react in time, or whether this interface could be grown. Other faces, endings or oxygen contents can give very different values."], "caution": "Some of these results are doubtful; see the notes after them.", "substrate": {"formula": "Si2N2O", "space_group": "Cmc2_1", "lattice_lengths_A": [8.874, 5.489, 4.849], "face": "(010)", "cells_in_the_ending": 1, "outer_planes_before_relaxing": "Si₂N₂, O at 0.5 Å, O at 0.9 Å, Si₂N₂ at 1.3 Å", "on_the_relaxed_bare_face": "each element's outermost atom lies at a depth of 0.0 Å for N, 0.0 Å for O and 0.4 Å for Si", "hse06_gap_eV": 6.65, "r2scan_rvv10_gap_without_spin_orbit_coupling_eV": 5.54, "spin_orbit_coupling_included": false, "bare_ionisation_energy_eV": 7.91, "bare_electron_affinity_eV": 1.26}, "film": {"formula": "InF3", "space_group": "R-3c", "lattice_lengths_A": [5.083, 5.083, 14.821], "face": "(0001)", "cells_in_the_ending": 2, "outer_planes_before_relaxing": "In, F₆ at 1.2 Å, In₂ at 2.5 Å", "on_the_relaxed_bare_face": "each element's outermost atom lies at a depth of 0.0 Å for F and 0.8 Å for In", "note": "The lattice lengths are the unstrained crystal's, and the bare levels the strained film's.", "hse06_gap_eV": 6.44, "r2scan_rvv10_gap_without_spin_orbit_coupling_eV": 5.04, "spin_orbit_coupling_included": true, "bare_ionisation_energy_eV": 11.14, "bare_electron_affinity_eV": 4.7}, "fit": "2 cells of InF₃(0001) on 1 of Si₂N₂O(010), with [11-20] along [001], in 43.0 Å² and 134 atoms; the film is strained by +0.8% and −4.6% in the plane and +2.3% along its normal", "values": {"valence_offset_eV": -3.45, "conduction_offset_eV": -3.66, "work_of_separation_J_per_m2": 1.72, "shortest_distance_across_A": 1.61, "interface_dipole_eV": -0.22, "alignment": "staggered (type II), with the lower conduction edge in InF₃ and the higher valence edge in Si₂N₂O"}, "standard_errors": {}, "definitions": {"valence_offset_eV": "The film's valence edge less the substrate's.", "conduction_offset_eV": "The film's conduction edge less the substrate's.", "work_of_separation_J_per_m2": "The energy to part the interface into two relaxed slabs, with the film still strained.", "shortest_distance_across_A": "The shortest distance between an atom of the substrate and one of the film.", "interface_dipole_eV": "How far joining raises the film's levels against the substrate's, from where a common vacuum level puts them."}, "search": ["the learned potential PET-MAD, with D3's dispersion, relaxed 32 placings of 2 pairs of endings, and has a work of separation of 1.83 J/m² for this one", "Si₂N₂O ends, before relaxing and in one cell of its face, in Si₂N₂, O at 0.5 Å, O at 0.9 Å, Si₂N₂ at 1.3 Å", "InF₃(0001) is made neutral by a partly filled outer plane, and ends, before relaxing and in 2 cells of its face, in In, F₆ at 1.2 Å, In₂ at 2.5 Å"], "other_endings": ["in the same DFT with Si₂N₂O ending in O, Si₂N₂ at 0.4 Å, Si₂N₂ at 1.9 Å, O at 2.3 Å, which ranks 0.16 J/m² behind: valence offset −3.53 eV, conduction offset −3.74 eV, dipole +0.20 eV and work of separation 1.76 J/m², with a bare ionisation energy of 7.41 eV for Si₂N₂O and F–Si nearest across (its joined cell's furthest atom, of F, moved 1.06 Å; less sure, for a rearranged bare slab and the start of a reaction or of mixing)"], "bonding": "shortest distance across 1.61 Å (F–Si, the film's atom first); contacts within 1.17 times their covalent radii and 0.7 Å of both atoms' shortest: F–Si 4.6 per nm² at 1.61–1.64 Å, In–N 4.6 per nm² at 2.15 Å", "structure": {"cell_A": [[4.849, 0.0, 0.0], [0.0, 8.874, 0.0], [0.0, 0.0, 51.2]], "symbols": "N N Si Si O O Si Si N N N N Si Si O O Si Si N N N N Si Si O O Si Si N N N N Si Si O O Si Si N N N N Si Si O O Si Si N N N N Si Si O O Si Si N N N N Si Si O O Si Si N N In F F F F F F In In F F F F F F In In F F F F F F In In F F F F F F In In F F F F F F In In F F F F F F In In F F F F F F In In F F F F F F In", "substrate_atoms": 70, "positions_from_the_learned_potential_A": [[3.15, 6.3, 6.65], [3.15, 2.57, 6.65], [4.65, 5.89, 7.01], [4.65, 2.98, 7.01], [0.42, 4.44, 6.64], [2.53, 0.0, 7.55], [2.44, 7.27, 7.81], [2.44, 1.61, 7.82], [0.77, 6.82, 8.03], [0.77, 2.06, 8.03], [3.17, 1.9, 9.4], [3.17, 6.98, 9.4], [4.85, 1.57, 9.53], [4.85, 7.3, 9.53], [0.31, 8.87, 9.77], [2.67, 4.44, 10.27], [2.43, 2.86, 10.61], [2.43, 6.02, 10.61], [0.75, 2.5, 10.77], [0.75, 6.38, 10.77], [3.17, 6.37, 12.13], [3.17, 2.51, 12.13], [4.85, 6.0, 12.28], [4.85, 2.87, 12.28], [0.25, 4.44, 12.62], [2.68, 0.0, 13.02], [2.42, 7.31, 13.36], [2.42, 1.57, 13.36], [0.75, 6.94, 13.51], [0.75, 1.93, 13.51], [3.17, 1.93, 14.88], [3.17, 6.94, 14.88], [4.85, 1.57, 15.02], [4.85, 7.31, 15.02], [0.25, 0.0, 15.36], [2.68, 4.44, 15.77], [2.42, 2.87, 16.11], [2.42, 6.0, 16.11], [0.75, 2.51, 16.26], [0.75, 6.37, 16.26], [3.17, 6.37, 17.62], [3.17, 2.51, 17.62], [4.85, 6.0, 17.77], [4.85, 2.87, 17.77], [0.25, 4.44, 18.11], [2.68, 0.0, 18.51], [2.42, 7.31, 18.85], [2.42, 1.57, 18.85], [0.75, 6.94, 19.0], [0.75, 1.93, 19.0], [3.18, 1.99, 20.34], [3.18, 6.89, 20.35], [4.84, 1.58, 20.51], [4.84, 7.3, 20.51], [0.2, 0.0, 20.8], [2.6, 4.44, 21.51], [2.44, 2.81, 21.67], [2.43, 6.06, 21.68], [0.76, 2.45, 21.75], [0.76, 6.42, 21.76], [3.23, 6.68, 23.1], [3.24, 2.19, 23.09], [4.81, 6.03, 23.24], [4.81, 2.84, 23.24], [4.54, 4.44, 23.36], [1.99, 8.87, 24.14], [2.29, 7.31, 24.42], [2.3, 1.56, 24.41], [0.94, 6.31, 24.57], [0.95, 2.57, 24.57], [3.59, 3.25, 43.52], [2.63, 5.12, 44.4], [0.62, 7.52, 44.37], [0.13, 4.68, 44.01], [4.6, 1.55, 44.27], [2.14, 2.27, 44.56], [3.01, 8.26, 44.5], [3.87, 6.51, 43.58], [1.42, 0.46, 43.7], [0.1, 6.04, 41.83], [2.71, 4.34, 41.93], [2.67, 7.5, 42.09], [2.65, 1.38, 42.18], [0.26, 0.0, 41.99], [0.17, 2.97, 41.96], [0.98, 4.48, 40.78], [3.46, 0.03, 40.74], [4.2, 7.45, 39.49], [1.79, 8.86, 39.51], [1.74, 5.95, 39.51], [1.77, 3.01, 39.49], [4.21, 4.42, 39.51], [4.17, 1.51, 39.51], [1.0, 7.42, 38.24], [3.42, 2.98, 38.24], [2.64, 7.39, 36.98], [0.21, 5.97, 36.98], [0.26, 0.01, 36.97], [0.22, 2.95, 36.98], [2.63, 1.53, 36.98], [2.68, 4.45, 36.97], [3.42, 5.93, 35.71], [1.0, 1.5, 35.71], [1.77, 0.05, 34.44], [4.21, 1.46, 34.46], [4.17, 7.43, 34.46], [4.2, 4.49, 34.44], [1.79, 5.9, 34.46], [1.74, 2.99, 34.46], [3.42, 0.02, 33.19], [1.0, 4.46, 33.19], [0.22, 8.87, 31.92], [2.63, 7.45, 31.92], [2.68, 1.49, 31.92], [2.64, 4.43, 31.92], [0.21, 3.01, 31.92], [0.26, 5.93, 31.92], [0.99, 7.41, 30.69], [3.41, 2.96, 30.71], [4.12, 1.52, 29.35], [1.84, 2.92, 29.35], [1.77, 0.04, 29.47], [1.86, 6.04, 29.33], [4.25, 7.41, 29.3], [4.21, 4.45, 29.5], [0.96, 1.46, 28.19], [3.52, 5.85, 28.17], [3.16, 1.7, 25.74], [0.98, 0.18, 26.72], [0.35, 3.18, 27.21], [0.42, 5.82, 27.16], [2.86, 4.63, 26.62], [3.13, 7.21, 25.79], [0.98, 4.43, 25.63]], "relaxed_positions_A": [[3.15, 6.3, 6.65], [3.15, 2.57, 6.65], [4.65, 5.89, 7.01], [4.65, 2.98, 7.01], [0.42, 4.44, 6.64], [2.53, 0.0, 7.55], [2.44, 7.27, 7.81], [2.44, 1.61, 7.82], [0.77, 6.82, 8.03], [0.77, 2.06, 8.03], [3.17, 1.9, 9.4], [3.17, 6.98, 9.4], [4.85, 1.57, 9.53], [4.85, 7.3, 9.53], [0.31, 8.87, 9.77], [2.67, 4.44, 10.27], [2.43, 2.86, 10.61], [2.43, 6.02, 10.61], [0.75, 2.5, 10.77], [0.75, 6.38, 10.77], [3.17, 6.37, 12.13], [3.17, 2.51, 12.13], [4.85, 6.0, 12.28], [4.85, 2.87, 12.28], [0.25, 4.44, 12.62], [2.68, 0.0, 13.02], [2.42, 7.31, 13.36], [2.42, 1.57, 13.36], [0.75, 6.94, 13.51], [0.75, 1.93, 13.51], [3.17, 1.93, 14.88], [3.17, 6.94, 14.88], [4.85, 1.57, 15.02], [4.85, 7.31, 15.02], [0.25, 0.0, 15.36], [2.68, 4.44, 15.77], [2.42, 2.87, 16.11], [2.42, 6.0, 16.11], [0.75, 2.51, 16.26], [0.75, 6.37, 16.26], [3.17, 6.37, 17.62], [3.17, 2.51, 17.62], [4.85, 6.0, 17.77], [4.85, 2.87, 17.77], [0.25, 4.44, 18.11], [2.68, 0.0, 18.51], [2.42, 7.31, 18.85], [2.42, 1.57, 18.85], [0.75, 6.94, 19.0], [0.75, 1.93, 19.0], [3.18, 1.98, 20.36], [3.18, 6.9, 20.36], [4.84, 1.57, 20.51], [4.84, 7.3, 20.51], [0.22, -0.0, 20.83], [2.63, 4.43, 21.53], [2.43, 2.81, 21.67], [2.43, 6.05, 21.67], [0.76, 2.46, 21.76], [0.75, 6.4, 21.76], [3.23, 6.65, 23.12], [3.23, 2.2, 23.11], [4.81, 6.03, 23.24], [4.81, 2.82, 23.25], [4.58, 4.43, 23.43], [2.03, 8.86, 24.16], [2.28, 7.29, 24.42], [2.3, 1.56, 24.41], [0.92, 6.33, 24.59], [0.92, 2.51, 24.59], [3.59, 3.37, 43.37], [2.64, 5.23, 44.25], [0.62, 7.63, 44.22], [0.13, 4.8, 43.86], [4.6, 1.66, 44.12], [2.14, 2.38, 44.41], [3.01, 8.38, 44.35], [3.87, 6.62, 43.43], [1.42, 0.57, 43.55], [0.1, 6.16, 41.68], [2.71, 4.45, 41.78], [2.67, 7.62, 41.95], [2.65, 1.49, 42.03], [0.26, 0.12, 41.84], [0.17, 3.08, 41.81], [0.99, 4.59, 40.63], [3.46, 0.14, 40.59], [4.2, 7.56, 39.34], [1.79, 8.97, 39.36], [1.74, 6.06, 39.36], [1.77, 3.13, 39.34], [4.21, 4.54, 39.36], [4.17, 1.62, 39.36], [1.0, 7.53, 38.09], [3.43, 3.1, 38.09], [2.64, 7.5, 36.83], [0.21, 6.09, 36.83], [0.26, 0.13, 36.83], [0.22, 3.07, 36.83], [2.64, 1.65, 36.83], [2.68, 4.57, 36.83], [3.43, 6.05, 35.56], [1.0, 1.61, 35.56], [1.77, 0.17, 34.29], [4.21, 1.58, 34.31], [4.17, 7.54, 34.31], [4.2, 4.61, 34.29], [1.79, 6.01, 34.31], [1.74, 3.1, 34.31], [3.43, 0.14, 33.04], [1.0, 4.57, 33.04], [0.22, 8.98, 31.77], [2.64, 7.57, 31.77], [2.68, 1.61, 31.77], [2.64, 4.54, 31.77], [0.21, 3.13, 31.77], [0.26, 6.04, 31.77], [0.99, 7.52, 30.51], [3.42, 3.07, 30.52], [4.2, 1.57, 29.3], [1.86, 2.95, 29.17], [1.83, 0.15, 29.36], [1.92, 6.15, 29.26], [4.26, 7.52, 29.13], [4.16, 4.61, 29.37], [0.96, 1.48, 28.01], [3.49, 5.98, 27.95], [3.09, 1.68, 25.81], [0.84, 0.03, 26.72], [0.26, 3.21, 27.17], [0.49, 5.81, 27.16], [2.88, 4.62, 26.51], [3.11, 7.19, 25.84], [0.96, 4.42, 25.57]], "largest_force_eV_per_A": 0.049}, "notes_on_the_results": {"warnings": ["InF₃'s bare levels, and so the dipole, are those of its partly filled plane, and may be far from a real surface's. So may the line-up, where the crystals hardly bond.", "The crystals have begun to react or mix, and the values include that. These atoms have lost at least half of their shortest bonds to their own crystal, and are bonded to the other: 1 F of InF₃ (from In to Si).", "Alone, the slab of InF₃ has rearranged, moving an atom of In by 2.3 Å. Its bare levels are that slab's, and the work is measured against it.", "The calculated cell of InF₃ differs in shape from its measured one by over 5%, so the fit and the strains may not be the real crystal's."]}, "run_times": ["structure search with the learned potential PET-MAD and D3 (134 atoms): 650 s on 16 vCPUs (AMD EPYC).", "r²SCAN+rVV10 potentials and edges of a bulk crystal in our DFT code, 2 runs (8 to 10 atoms): 10 to 12 s each on 16 vCPUs (AMD EPYC).", "HSE06 band edges of a bulk crystal in our DFT code, 2 runs (8 to 10 atoms): 7 to 8 s each on 16 vCPUs (AMD EPYC, Intel Xeon).", "r²SCAN+rVV10 relaxation of a slab in our DFT code, 5 runs (64 to 134 atoms): 36 to 316 s each on 16 vCPUs (AMD EPYC).", "r²SCAN+rVV10 single point of a slab in our DFT code, 5 runs (64 to 134 atoms): 51 to 373 s each on 16 vCPUs (AMD EPYC)."]}